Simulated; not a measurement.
{"defect": "a vacancy of O", "place": "0.8 Å into the amorphous SiO₂ from interface 1, the upper (110) face of Si under SiO₂", "stack": "HfO₂/SiO₂ on Si(110)", "series": ["the O vacancy in a stack of HfO₂/SiO₂ on Si(110), by its depth at interface 1, the upper (110) face of Si under SiO₂"], "model": "The clean cell has 290 atoms and is 10.9 × 11.5 Å in the plane. It repeats 15 Å of Si, 5 Å of amorphous SiO₂, 10 Å of amorphous HfO₂ and 5 Å of amorphous SiO₂, with no vacuum. The cell is a periodic stack of 15 Å of Si(110), at its own r²SCAN lattice in the plane, and 10 Å of amorphous HfO₂, of about 8.9 g/cm³, with 5 Å of amorphous SiO₂ between them on each side. The channel's two faces have 20 Si–O and 4 Si–H bonds. The film has just enough oxygen to close every shell. The learned potentials NEP89 and PET-MAD melted the film and cooled it over about 160 ps, with restraints that kept the faces' chosen bonds, the layers and a small dipole, and kept it from crystallising. It was chosen from several such quenches for a clean gap and a weak field in the channel, in r²SCAN. r²SCAN made and undid 24 defects in it, to let it settle, and relaxed its atoms and its period. A real interface has many local structures, and this is only one model.", "method": "Plane-wave PAW DFT in our DFT code, with waves that fade out about a cutoff of 510 eV and end at 561, the one k-point (¼, ¼, ¼) and 0.01 eV of Gaussian smearing. The meta-GGA r²SCAN and the screened hybrid HSE06 each relaxed all the atoms, at a fixed lattice. The learned potential PET-MAD, which knows no charge, relaxed 44 starts near this site and proposed 12 forms. Rough neutral single points, and then the relaxed states' orbitals, suggested which charges could be stable with the Fermi level between about -1.6 and 2.7 eV on HSE06's scale below. No charge past ±4 was tried, nor past ±2 in a cell that differs from the clean one only by an O atom or an added H. r²SCAN relaxed the likeliest forms, and some that were built by rule, with the charge +2, +1 or 0. In each charge that it held, it also relaxed any new form among the lowest two that another learned potential found from those forms and 32 or more distortions. That search had two rounds, whose starts and forms are counted together, repeats included. The second had more and other distortions, and handed up to twice as many forms to r²SCAN. HSE06 relaxed the lowest of them and further starts, with the charge +2, +1 or 0. Each charge's lowest state was then solved again, in every functional, with a free spin and a search for lower electronic states. A charge counts only if it stays at the defect. Its periodic images are removed by this study's own solution of Komsa and Pasquarello's model, with a Gaussian charge and a fitted dipole between layers of calculated permittivity, lined up at the far atoms. As a check, HSE06 relaxed each state again in a cell of twice the area, without that search. A layer's band edges are calculated apart, in the same functional on a k-mesh, and lined up by the potential at its inner atoms. They are the bulk material's, and lack a thin layer's confinement, though a monolayer's are those of the lone sheet. A crystal's have r²SCAN's shift from spin–orbit coupling, which nothing else has, and a glass's lie in the tails of its bands. No energy has vibrations or temperature.", "known_errors": "Against 10 measured levels of dangling bonds at Si and SiC under SiO₂, HSE06 was 0.58 eV off on average (28% of the gap). That failed our check, as it did no better between like cases than predicting no change. On Si its +1/0 levels were on average 0.31 eV too low (28%), and its 0/−1 levels 0.13 eV too high (12%). On SiC those of a C adatom over a second-layer C, which may not be the measured centre, were 2.01 eV too high (62%). Against 46 measured levels of main-group defects in bulk crystals, placed in the middle of such stacks' channels, HSE06 gave a value for 43, and was 0.13 eV off on average (7% of the gap). That missed our marks, but beat predicting no change between like cases. Against 24 measured levels of transition metals placed likewise, HSE06 was 0.18 eV off on average (13% of the gap). That passed our check. Against 9 measured levels in insulators, which are less surely assigned, HSE06 gave a value for 7, and was 0.54 eV off on average (8% of the insulator's calculated gap), mostly too low. That missed our marks, but beat predicting no change between like cases. Against 36 measured valence offsets at insulators, HSE06 was 0.73 eV off on average (36% of their size), mostly too low. That missed our marks, but beat predicting no change between like cases. HSE06's isotropic hyperfine couplings were a median of 22% from 9 measured ones. That missed our marks, but beat predicting no change between like cases. This stack's HSE06 barrier for holes from Si into amorphous SiO₂, as a mean over its interfaces, is 0.91 eV (20%) under the median of 4 laboratories' measurements. This stack's HSE06 barrier for holes from amorphous HfO₂ into amorphous SiO₂, as a mean over its interfaces, is 0.26 eV (25%) under the median of 2 laboratories' measurements. This stack's HSE06 barrier for electrons from the valence edge of Si into amorphous SiO₂, as a mean over its interfaces, is 0.33 eV (8%) under the median of 2 laboratories' measurements. A 4×4 k-mesh moved r²SCAN's formation energies of seven defects by up to 0.03 eV (about 1%) in a stack on Si that is 12 Å wide, and a Si vacancy's by 0.18 eV (about 5%) in one of 11 Å. The search for forms had one round unless the method says two, and it can miss a lower one, above all in a glass. After one round, a harder search put some charge over 0.1 eV lower in r²SCAN in 18 of 70 random defects, by 0.55 eV on average (19% of those formation energies) and up to 1.3. After two, a third round did so in 8 of 50 others, by 0.47 eV on average (23% of those formation energies) and up to 1.0. A state with fewer than two unpaired electrons had our DFT code's light search for lower electronic states, and its standard one lowered none of 180 such states. In 139 defects, VASP's r²SCAN levels on the same structures differed by 0.02 eV on average (0.8% of the first layer's HSE06 gap).", "notes": ["The defect may have further levels in its own layer's wider gap, since a charge whose orbital lies in the bands of Si can't be kept on it here.", "At a level outside the gap of Si, one of the two charges would in time give its carrier to those bands. It stays at the defect here, since this thin cell's gap is wider or its own atoms hold it."], "conventions": "Edges, levels and orbitals count from each functional's own valence edge of Si, where that layer comes nearest to the defect. A formation energy has the Fermi level there, and exchanges atoms with O₂ molecules. Atoms keep their numbers in the clean stack. The near atoms' places count from the defect's centre, with z across the layers. Each is at its periodic image nearest that, so a bond may cross the cell's edge. An IAO charge is an atom's charge in our DFT code's intrinsic atomic orbitals. A distortion includes any shift of whole layers against each other, which so small a cell can exaggerate.", "the_site_in_the_clean_stack_in_HSE06": {"atoms": [{"atom": "O98", "bonds_angstrom": ["Si 1.657", "Si 1.677"], "bond_angles_degrees": [116.7], "iao_charge": -0.9}], "distances_between_its_neighbours_angstrom": [2.84]}, "band_edges_eV": {"HSE06": {"Si": {"valence": 0.0, "conduction": 1.13}, "amorphous SiO₂": {"valence": -3.56, "conduction": 3.91}, "amorphous HfO₂": {"valence": -2.85, "conduction": 2.7}}, "HISS": {"Si": {"valence": 0.0, "conduction": 1.41}, "amorphous SiO₂": {"valence": -4.07, "conduction": 4.47}, "amorphous HfO₂": {"valence": -3.23, "conduction": 3.12}}, "TASK": {"Si": {"valence": 0.0, "conduction": 1.0}, "amorphous SiO₂": {"valence": -3.38, "conduction": 5.12}, "amorphous HfO₂": {"valence": -2.6, "conduction": 2.72}}, "r²SCAN": {"Si": {"valence": 0.0, "conduction": 0.76}, "amorphous SiO₂": {"valence": -2.99, "conduction": 3.38}, "amorphous HfO₂": {"valence": -2.37, "conduction": 2.08}}, "G₀W₀ from HSE06, in the bulk crystal, on HSE06's scale, with no like correction to the defect's levels": {"known_error": "G₀W₀'s edges aren't shown to be better than the hybrids'. It has no vertex terms or vibrations, its gap of Si is 1.41 eV, or 26% over the 1.12 measured at room temperature, and a start from r²SCAN made seven crystals' gaps 6 to 15% narrower.", "Si": {"valence": -0.55, "conduction": 0.86}}}, "lowest held charges as the Fermi level rises through the gap of Si": {"HSE06": ["+1", "0"], "HISS": ["+1", "0"], "TASK": ["0"], "r²SCAN": ["0"]}, "charge_transition_levels": [{"charges": "+2/+1", "eV": {"HSE06": -0.07, "HISS": -0.04, "TASK": -0.34, "r²SCAN": -0.21}, "against Si": {"under the valence edge": ["HSE06", "HISS", "TASK", "r²SCAN"]}, "in_HSE06": {"both_charges_can_be_the_lowest": true, "mass_weighted_distortion_angstrom_root_u": 2.6, "from the edges of Si, eV": {"over_valence": -0.07, "under_conduction": 1.2}, "from the edges of amorphous SiO₂, eV": {"over_valence": 3.49, "under_conduction": 3.98}, "from the edges of amorphous HfO₂, eV": {"over_valence": 2.78, "under_conduction": 2.78}, "at the fixed atoms of charge +2": {"vertical_level_eV": 0.15, "relaxation_energy_eV": 0.22}, "eV in a cell of twice the area": -0.1}}, {"charges": "+1/0", "eV": {"HSE06": 0.11, "HISS": 0.43, "TASK": -0.44, "r²SCAN": -0.06}, "against Si": {"in the gap": ["HSE06", "HISS"], "under the valence edge": ["TASK", "r²SCAN"]}, "in_HSE06": {"both_charges_can_be_the_lowest": true, "mass_weighted_distortion_angstrom_root_u": 13.3, "note": "The two charges differ in their bonds, so the distortion and any relaxation energy include that rebonding, which may have a barrier.", "from the edges of Si, eV": {"over_valence": 0.11, "under_conduction": 1.01}, "from the edges of amorphous SiO₂, eV": {"over_valence": 3.68, "under_conduction": 3.8}, "from the edges of amorphous HfO₂, eV": {"over_valence": 2.96, "under_conduction": 2.59}, "eV in a cell of twice the area": 0.09}}], "U = E(q+1) + E(q−1) − 2E(q), in eV, by q": {"+1": {"HSE06": 0.18, "HISS": 0.46, "TASK": -0.11, "r²SCAN": 0.15}}, "charge_states": [{"charge": "+2", "formation_energy_eV": {"HSE06": 4.92, "HISS": 4.95, "r²SCAN": 5.33}, "in_HSE06": {"net_spin_moment_mu_B": 0, "atoms": [{"atom": "Si136", "bonds_angstrom": {"O163": 1.576, "O99": 1.633, "O103": 1.636, "O252": 1.797}, "bond_angles_degrees": [103.5, 105.5, 107.7, 111.5, 113.9, 115.0], "iao_charge": 1.79, "iao_charge_in_the_clean_stack": 1.78}, {"atom": "Si86", "bonds_angstrom": {"Si91": 2.325, "Si96": 2.335, "Si75": 2.347}, "bond_angles_degrees": [112.2, 115.9, 122.6], "iao_charge": 0.12, "iao_charge_in_the_clean_stack": 0.5}], "distances_across_the_defect_angstrom": {"Si136–Si86": 4.43}, "new_bonds_angstrom": {"Si136–O252": 1.8}, "largest_move_of_a_host_atom_angstrom": {"within 5 Å": 1.74, "beyond": 0.54}, "localised_orbitals": [{"eV": 0.15, "spin": "both", "filling": 0.0, "share_on_the_near_atoms": 0.6, "largest_shares": {"Si86": 0.42}}], "included_correction_for_periodic_images_eV": 0.09, "near_atoms_angstrom": {"Si86": [0.84, 0.54, -1.76], "Si91": [1.89, -1.5, -1.43], "O103": [2.51, -1.81, 0.1], "O163": [0.93, -1.93, 2.3], "Si136": [1.63, -2.72, 1.13], "O102": [-2.66, 2.23, -0.11], "Si75": [-0.89, 0.41, -3.35], "O97": [-3.25, -1.26, 0.34], "O99": [0.54, -3.5, 0.21], "O196": [-2.48, -0.19, 2.65], "Si96": [1.98, 2.58, -1.66], "Si87": [0.56, -3.41, -1.5], "O272": [-1.07, 3.16, 1.82], "O108": [2.91, 2.93, -0.38], "Si125": [-2.57, 3.11, 1.24], "Si254": [-3.66, -0.97, 1.87], "O101": [0.4, 4.29, 0.05], "O252": [2.77, -3.81, 2.0]}}, "change of HSE06's formation energy in a cell of twice the area, eV": 0.05}, {"charge": "+1", "formation_energy_eV": {"HSE06": 4.85, "HISS": 4.92, "r²SCAN": 5.12}, "in_HSE06": {"net_spin_moment_mu_B": 1, "atoms": [{"atom": "Si136", "bonds_angstrom": {"O163": 1.583, "O103": 1.622, "O99": 1.627, "O252": 1.82}, "bond_angles_degrees": [101.6, 106.6, 107.5, 111.6, 113.7, 115.9], "iao_charge": 1.78, "iao_charge_in_the_clean_stack": 1.78}, {"atom": "Si86", "bonds_angstrom": {"Si91": 2.339, "Si96": 2.353, "Si75": 2.364}, "bond_angles_degrees": [107.4, 110.0, 115.4], "iao_charge": -0.09, "iao_charge_in_the_clean_stack": 0.5}], "distances_across_the_defect_angstrom": {"Si136–Si86": 4.27}, "new_bonds_angstrom": {"Si136–O252": 1.82}, "largest_move_of_a_host_atom_angstrom": {"within 5 Å": 1.72, "beyond": 0.55}, "hirshfeld_spins": {"Si86": 0.58}, "hyperfine_couplings_MHz": [{"atom": "Si86", "isotope": "Si-29", "isotropic": -246.8, "principal_values": [-384.1, -179.1, -177.2]}, {"atom": "Si80", "isotope": "Si-29", "isotropic": -26.8, "principal_values": [-37.7, -21.6, -21.0]}, {"atom": "Si83", "isotope": "Si-29", "isotropic": -24.7, "principal_values": [-33.6, -20.8, -19.7]}, {"atom": "Si91", "isotope": "Si-29", "isotropic": 10.5, "principal_values": [0.7, 15.0, 15.9]}], "localised_orbitals": [{"eV": 1.09, "spin": "down", "filling": 0.0, "share_on_the_near_atoms": 0.64, "largest_shares": {"Si86": 0.43}}], "included_correction_for_periodic_images_eV": 0.03, "near_atoms_angstrom": {"Si86": [0.66, 0.55, -1.48], "Si91": [1.88, -1.45, -1.45], "O103": [2.52, -1.81, 0.09], "O163": [0.94, -1.93, 2.3], "Si136": [1.63, -2.71, 1.11], "Si75": [-0.86, 0.42, -3.29], "O97": [-3.25, -1.27, 0.35], "O102": [-2.68, 2.28, -0.11], "O99": [0.53, -3.5, 0.2], "Si96": [1.94, 2.51, -1.65], "O196": [-2.47, -0.2, 2.66], "Si87": [0.59, -3.38, -1.51], "O272": [-1.08, 3.18, 1.82], "O108": [2.85, 2.93, -0.35], "Si254": [-3.66, -0.97, 1.87], "Si125": [-2.59, 3.13, 1.25], "O101": [0.36, 4.32, 0.04], "O252": [2.77, -3.81, 2.0]}}, "change of HSE06's formation energy in a cell of twice the area, eV": 0.03}, {"charge": "0", "formation_energy_eV": {"HSE06": 4.96, "HISS": 5.34, "r²SCAN": 5.07}, "in_HSE06": {"net_spin_moment_mu_B": 0, "atoms": [{"atom": "Si136", "bonds_angstrom": {"O163": 1.605, "O99": 1.663, "O103": 1.663, "Si86": 2.512}, "bond_angles_degrees": [84.6, 103.9, 105.3, 109.5, 114.4, 134.4], "iao_charge": 1.48, "iao_charge_in_the_clean_stack": 1.78}, {"atom": "Si86", "bonds_angstrom": {"Si91": 2.326, "Si75": 2.392, "Si96": 2.426, "Si136": 2.512}, "bond_angles_degrees": [63.2, 101.2, 105.4, 106.8, 125.8, 128.7], "iao_charge": -0.19, "iao_charge_in_the_clean_stack": 0.5}], "distances_across_the_defect_angstrom": {"Si136–Si86": 2.51}, "new_bonds_angstrom": {"Si86–Si136": 2.51}, "largest_move_of_a_host_atom_angstrom": {"within 5 Å": 0.22, "beyond": 0.06}, "included_correction_for_periodic_images_eV": 0.0, "near_atoms_angstrom": {"Si86": [0.51, 0.43, -1.32], "Si136": [0.65, -1.35, 0.44], "O163": [0.5, -1.37, 2.04], "O99": [-0.2, -2.63, -0.21], "O103": [2.21, -1.55, -0.11], "Si91": [1.9, -1.38, -1.78], "Si75": [-0.93, 0.4, -3.23], "Si96": [1.87, 2.43, -1.57], "O97": [-3.25, -1.24, 0.35], "O102": [-2.68, 2.3, -0.1], "Si87": [0.36, -3.14, -1.72], "O196": [-2.47, -0.22, 2.69], "O272": [-1.09, 3.19, 1.89], "O108": [2.85, 2.83, -0.32], "Si254": [-3.65, -0.98, 1.88], "O101": [0.35, 4.21, 0.07], "Si125": [-2.59, 3.13, 1.27]}}, "change of HSE06's formation energy in a cell of twice the area, eV": 0.0, "higher_forms_without_the_electronic_search": {"r²SCAN": [{"eV_higher": 0.53, "net_spin_moment_mu_B": 0, "new_bonds_angstrom": {"Si136–O252": 1.85}}]}}], "to_add_to_HSE06's_formation_energies_eV": {"with O from amorphous SiO₂ that is in equilibrium with the element Si": -4.29}, "agreement_of_the_functionals": {"formation_energies_of_one_sign": "3 of 3"}, "run_times": ["r²SCAN relaxation in our DFT code (290 atoms): 198 s on 16 vCPUs (AMD EPYC).", "search of the defect's forms with the learned potential PET-MAD, 2 runs (289 atoms): 366 to 426 s each on 16 vCPUs (AMD EPYC).", "r²SCAN single point with a search for lower states in our DFT code (290 atoms): 184 s on 32 vCPUs (AMD EPYC).", "r²SCAN rough single points on the proposed forms in our DFT code, 3 runs (289 atoms): 140 to 319 s each on 16 vCPUs (AMD EPYC 9755).", "r²SCAN relaxation in our DFT code, 12 runs (289 to 290 atoms): 14 to 25 s each on one H100.", "relaxations with a learned potential, and not DFT, 6 runs (289 atoms): 6 to 16 s each on one shared H100.", "r²SCAN single point with a search for lower states in our DFT code, 3 runs (289 atoms): 19 to 46 s each on one H100.", "HSE06 relaxation in our DFT code (290 atoms): 464 s on 32 vCPUs (AMD EPYC).", "HSE06 single point with a search for lower states in our DFT code (290 atoms): 86 s on one H200.", "HSE06 relaxation in our DFT code, 7 runs (289 to 580 atoms): 24 to 185 s each on one H100.", "HSE06 single point with a search for lower states in our DFT code, 5 runs (289 atoms): 60 to 75 s each on one H100.", "HISS single point with a search for lower states in our DFT code, 3 runs (289 atoms): 78 to 96 s each on one H100.", "HISS single point with a search for lower states in our DFT code (290 atoms): 100 s on one H200.", "TASK single point with a search for lower states in our DFT code, 3 runs (289 atoms): 20 to 36 s each on one H100.", "TASK single point with a search for lower states in our DFT code (290 atoms): 185 s on 32 vCPUs (AMD EPYC)."]}